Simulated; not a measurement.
{"formula": "MnCo2AuN", "space_group": "P4/mmm", "property": "orbital make-up of the electronic states", "method": {"name": "r²SCAN, with Löwdin's projections of the states", "program": "our DFT code", "known_error": "In our tests on 61 crystals, our DFT code and VASP agreed within 0.05 eV on a centre and 1 point on a share nine times in ten, but another choice of orbitals often changes a share by 10 to 60% of itself, and typically moves a centre by 0.1 eV, or by 0.3 for an early metal's d and 0.7 for a metal's p."}, "notes": ["Our DFT code projects the states on free atoms' orbitals, made orthogonal by Löwdin's method, and our own script averages over energy, so counts and shares are approximate.", "A shell's centre is the mean energy of the middle 80% of its filled states, over all its element's atoms, and its marks are the means around their 10% and 90% points. Its count includes its share of the bonds, so a formally empty shell has one too.", "What a shell has below the lowest energy that is counted, as in the 2s bands of N, O and F, is left out, so its count can be short.", "Energies are from the Fermi level, and states are counted down to −12 eV. A shell may have gaps between its marks, so its centre is a mean and needn't be a level. Weight in a distant band can pull a mark far out, and the centre too.", "Densities of states are of both spins, and are converged to about 5%, except beside narrow peaks and in dips. Those at the Fermi level are averaged over about 0.1 eV, so beside a steep edge they take in its tail.", "The rest of the states lies in shells that aren't named, such as most elements' outer s, or in no orbital, as between the atoms. Most metals' empty p shells aren't projected on, so their neighbours' counts and shares take in part of that weight.", "These states are calculated without spin–orbit coupling, which would split Au 5d.", "The remaining notes are on the crystal's structure and ground state.", "r²SCAN can give a metal moments that are too large, or that the real one lacks, and can choose the wrong order.", "r²SCAN puts the magnetic metals Cr, Fe and Co too low in energy beside many of their compounds, so this crystal's energy above the hull may be too high."], "values": {"filled_shells": {"Mn 3d": {"electrons_per_atom": 5.5, "centre_eV": -3.1, "lower_mark_eV": -6.1, "upper_mark_eV": -1.2}, "Co 3d": {"electrons_per_atom": 7.7, "centre_eV": -2.44, "lower_mark_eV": -5.5, "upper_mark_eV": -0.8}, "Au 5d": {"electrons_per_atom": 9.7, "centre_eV": -5.21, "lower_mark_eV": -6.3, "upper_mark_eV": -3.0}, "N 2p": {"electrons_per_atom": 4.4, "centre_eV": -6.31, "lower_mark_eV": -8.2, "upper_mark_eV": -2.4}}, "states_at_the_fermi_level_per_eV_per_atom": 0.47, "mean_states_per_eV_per_atom_in_ranges_from_the_fermi_level": {"−1.5 to 0 eV": 0.81, "−0.3 to 0 eV": 0.51, "0 to 0.3 eV": 0.46, "0 to 1.5 eV": 0.63}, "shares_at_the_fermi_level_percent": {"Co 3d": 66, "Mn 3d": 11, "N 2p": 10, "Au 5d": 3, "the rest": 10}, "states_at_the_fermi_level_per_eV_per_atom_of_its_element": {"Mn 3d": 0.26, "Co 3d": 0.78, "Au 5d": 0.082, "N 2p": 0.23}}, "structure": {"cell": {"a": 3.838, "c": 3.963}, "sites": [["Mn", "1a", 0, 0, 0], ["Co", "2e", 0, 0.5, 0.5], ["Au", "1c", 0.5, 0.5, 0], ["N", "1b", 0, 0, 0.5]], "relaxed_in": "r²SCAN", "starting_structure": "a calculated one from the Alexandria database"}, "ground_state": {"method": "r²SCAN", "program": "our DFT code", "energy_above_hull_meV_per_atom": 43, "magnetic_order": "ferromagnetic"}, "notes_on_the_results": {"notes": ["Within 1.5 eV of the Fermi level the density of states, per eV and atom and averaged over about 0.1 eV, is highest (1.30) at the lower end of that range. Within 1.5 eV of the Fermi level it is lowest (0.40) at −0.65 eV."]}, "run_times": {"this_property": ["Our DFT code, r²SCAN single point with density of states (5 atoms, 9×9×9 k-mesh, 17×17×17 k-mesh for the density of states, spin-polarised): 11 s on 16 vCPUs (AMD EPYC)."]}}